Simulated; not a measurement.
{"formula": "ZnCr3O(PO4)3", "space_group": "P2_1/m", "property": "refractive index and optical absorption", "method": {"name": "r²SCAN+U by independent particles, moved to HSE06's gap, without excitons, local fields, phonons or spin–orbit coupling", "program": "dft", "known_error": "We have no test on magnets, and in our tests on 54 other crystals with direct gaps over 1.2 eV, it missed the refractive index measured below the gap by 3% on average."}, "notes": ["In a magnet one shift for all transitions is crude, and those within an ion's own shell, which colour many such crystals, are missing.", "The onsets share the error of HSE06's gap. In our tests on 44 magnetic insulators of 3d metals, HSE06 missed the measured gap, mostly an edge of absorption, by 0.7 eV on average, and was usually too wide.", "Coordinates of k are in the reciprocal axes of the conventional cell.", "The remaining notes are on the crystal's structure and ground state.", "In our tests on oxides, the gap in r²SCAN with a U missed measured ones by 0.5 eV on average, and was about as often too wide as too narrow.", "r²SCAN+U can choose the wrong magnetic order, or give one to a crystal that really has none."], "caution": "The crystal's structure or ground state is in some doubt; see the notes after the results.", "values": {"refractive_index_at_long_wavelengths": 1.8, "electronic_permittivity": 3.23, "refractive_index_at_589_nm": 1.83, "refractive_index_at_589_nm_by_polarisation": {"nearly perpendicular to the ab plane": 1.8, "at 5° from a": 1.83, "along b": 1.85}, "birefringence_at_long_wavelengths": 0.049, "birefringence_at_589_nm": 0.053, "abbe_number": 36, "onset_of_direct_absorption_at_1_per_μm_eV": 3.75, "onset_above_band_gap_eV": 0.19, "onset_of_direct_absorption_at_10_per_μm_eV": 5.39, "direct_absorption_at_589_nm_per_μm": 0, "efficiency_of_an_ideal_solar_cell_0.5_μm_thick_by_direct_absorption_percent": 0.5}, "structure": {"cell": {"a": 7.28, "b": 6.216, "c": 10.377, "beta": 100.33}, "sites": [["Zn", "2e", 0.3761, 0.25, 0.8545], ["Cr", "2a", 0, 0, 0], ["Cr", "2e", 0.364, 0.25, 0.2023], ["Cr", "2e", 0.7665, 0.25, 0.4466], ["P", "2e", 0.2137, 0.25, 0.4832], ["P", "2e", 0.6937, 0.25, 0.1238], ["P", "2e", 0.7258, 0.25, 0.7686], ["O", "2e", 0.0108, 0.25, 0.4096], ["O", "2e", 0.1231, 0.25, 0.0954], ["O", "2e", 0.343, 0.25, 0.3815], ["O", "2e", 0.4941, 0.25, 0.0408], ["O", "2e", 0.6478, 0.25, 0.2615], ["O", "2e", 0.786, 0.25, 0.6384], ["O", "2e", 0.9027, 0.25, 0.8805], ["O", "4f", 0.2083, 0.5366, 0.8982], ["O", "4f", 0.2594, 0.0558, 0.5738], ["O", "4f", 0.3999, 0.5623, 0.2032]], "relaxed_in": "r²SCAN+U (U = 1 eV on Cr)", "starting_structure": "a calculated one from the Alexandria database"}, "ground_state": {"method": "r²SCAN+U", "program": "dft", "energy_above_hull_meV_per_atom": 73, "magnetic_order": "ferrimagnetic", "kind_of_order_is_decided_in_this_method": false}, "notes_on_the_results": {"notes": ["Every transition is moved up by 1.57 eV, which makes the least direct gap 3.56 eV, as in HSE06. That is also its band gap.", "The transition across r²SCAN+U's least direct gap, at the zone-boundary point k = (0, 0, 0.5), is weak: its Kane energy 2|p|²/m is 0.03 eV, as a mean over polarisations. The first transition at that point whose mean Kane energy is 1 eV or more lies 2.87 eV higher.", "Some polarisation reaches 1 per μm at 3.58 eV, and at 4.59 eV all of them do, a spread of 1.01 eV. The first polarisation lies at 26° from c and the last nearly perpendicular to the ab plane, 42° apart. In between, the strongest absorption falls back to 0.98 per μm, at 4.37 eV.", "Up to 11 eV, the mean ε₂, smoothed by 0.1 eV, has peaks of 0.22 at 4.2 eV, 1.2 at 5.7 eV and 2.9 at 7.5 eV.", "The remaining notes are on the crystal's structure and ground state.", "The magnetic order is undecided, since the lowest states are too close to rank with confidence.", "The gap depends on the order: in r²SCAN+U and on the same k-points, another state, with opposed spins and no net moment, has a gap that is 0.32 eV wider."]}, "run_times": {"this_property": ["HSE06 single point with band energies (40 atoms, 18 k-points, bands at 6 k-points, spin-polarised): 1.7 min on 16 vCPUs (AMD EPYC).", "r²SCAN+U single point with independent-particle optics (40 atoms, 80 k-points, 286 bands, k·p interpolation between the k-points, spin-polarised): 3.5 min on 16 vCPUs (AMD EPYC).", "r²SCAN+U single point with independent-particle optics (40 atoms, 80 k-points, 1 k-point for the optics, 84 empty bands, spin-polarised): 3.3 min on 16 vCPUs (AMD EPYC).", "Together these used 2.2 vCPU-hours."]}}